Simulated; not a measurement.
{"material": "GaN/AlN on GaN(0001)", "family": "junctions of wurtzite nitrides and oxides", "design": {"substrate": "GaN", "face": "0001", "first": "GaN", "second": "AlN"}, "junction": "GaN/AlN on GaN(0001)", "substrate": "GaN", "face": "0001", "method": "VASP. Each layer is strained to the substrate's lattice and relaxed in r²SCAN+rVV10. Its band edges are HSE06's, plus the shift that spin–orbit coupling gives the valence edge in r²SCAN. A superlattice of the two, relaxed in r²SCAN, lines them up. An alloy's conduction edge is the centre of its lowest unfolded valley.", "check_against_measurements": {"summary": "Against ten measured wurtzite junctions, all with GaN or ZnO as one side, changes in the barrier for holes were worse than predicting none. That comes from ScAlN on GaN, which missed a second-hand value (Jin et al., 2020, as quoted by Lonergan et al., 2026) by 0.79 eV. Our DFT code gives the same barrier within 0.01, and the cause is unchecked. Scandium was left out of these rules after that was seen. The other nine missed by 0.07 on average, where their measured barriers average only 0.11 and none is over 0.25, so they miss the bar too. Of four barriers for electrons, two came out at about half the measured value, and one at over twice it. Larger barriers are unchecked, and the gaps weren't scored.", "properties": {"barrier for electrons": {"bar": "missed, with only four measured junctions against the six needed, which were 0.18 eV off on barriers that average 0.33", "least_change_taken_as_resolved": "0.35 eV"}, "barrier for holes": {"bar": "missed, with an error in a change of 0.25 eV, or 0.09 without one junction with scandium, where predicting no change has 0.17 and the bar is half of that", "least_change_taken_as_resolved": "0.35 eV"}}, "failed": {"barrier for holes, counting one junction with scandium, which was then left out of the family": "an error in a change of 0.25 eV, against a bar of 0.09 and 0.17 for predicting no change"}}, "limits": "The atoms are at rest and the interfaces abrupt. Each layer is taken as coherent and uniform, whether or not it could be grown so. This method's gaps are mostly too small, by up to about 0.3 eV in cubic III–V compounds, 0.5 in cubic II–VI ones and 0.9 in ZnO, so it can close a narrow gap that is really open. On this polar face the layers' polarisation gives them fields. The barriers are the steps at the interfaces, without those.", "definition": "A barrier is the step in energy that a carrier meets in passing from the first layer into the second, as the mean of the superlattice's two interfaces. For electrons it is the second layer's conduction edge less the first's, and for holes the first layer's valence edge less the second's.", "barriers_eV": {"HSE06": {"electrons": 1.364, "holes": 0.492}, "HSE06 with spin–orbit coupling": {"electrons": 1.364, "holes": 0.494}}, "alignment_as_calculated": "of type I, with both carriers in the first layer", "fields_along_0001_in_the_superlattices_layers_MV_per_cm": [-5.8, 6.5], "first_layer": {"material": "GaN", "cell": "four atoms", "unstrained_a_by_Vegards_law_A": 3.182, "mean_strain_in_plane_percent": 0.0, "strain_along_growth_axis_percent": -0.0, "mean_tensile_stress_in_plane_GPa": 0.0, "mean_bond_lengths_A": {"Ga–N": 1.947}, "band_gap_eV": {"HSE06": 3.224, "HSE06 with spin–orbit coupling": 3.223}, "HSE06_valleys_above_conduction_edge_eV": {"Γ": [-0.0], "U": [2.18, 2.18, 2.18], "K": [3.11], "M": [3.15, 3.15, 3.15]}, "r2SCAN_splitting_of_top_two_valence_bands_eV": 0.004, "structure_before_relaxing": {"cell_A": [[3.182, 0.0, 0.0], [-1.591, 2.756, 0.0], [0.0, 0.0, 5.181]], "symbols": ["Ga", "N", "Ga", "N"], "positions_A": [[0.0, 1.837, 1.295], [0.0, 1.837, 3.238], [1.591, 0.919, 3.886], [1.591, 0.919, 0.648]]}, "structure_after_relaxing": {"cell_A": [[3.182, 0.0, 0.0], [-1.591, 2.756, 0.0], [0.0, 0.0, 5.181]], "symbols": ["Ga", "N", "Ga", "N"], "positions_A": [[0.0, 1.837, 1.291], [0.0, 1.837, 3.243], [1.591, 0.919, 3.881], [1.591, 0.919, 0.652]]}}, "second_layer": {"material": "AlN", "cell": "four atoms", "unstrained_a_by_Vegards_law_A": 3.102, "mean_strain_in_plane_percent": 2.58, "strain_along_growth_axis_percent": -1.56, "mean_tensile_stress_in_plane_GPa": 11.5, "mean_bond_lengths_A": {"Al–N": 1.913}, "band_gap_eV": {"HSE06": 5.08, "HSE06 with spin–orbit coupling": 5.08}, "HSE06_valleys_above_conduction_edge_eV": {"Γ": [0.0], "U": [1.04, 1.04, 1.04], "K": [1.26], "M": [1.55, 1.55, 1.55]}, "r2SCAN_splitting_of_top_two_valence_bands_eV": 0.531, "structure_before_relaxing": {"cell_A": [[3.182, 0.0, 0.0], [-1.591, 2.756, 0.0], [0.0, 0.0, 4.895]], "symbols": ["Al", "N", "Al", "N"], "positions_A": [[0.0, 1.837, 1.224], [0.0, 1.837, 3.059], [1.591, 0.919, 3.671], [1.591, 0.919, 0.612]]}, "structure_after_relaxing": {"cell_A": [[3.182, 0.0, 0.0], [-1.591, 2.756, 0.0], [0.0, 0.0, 4.892]], "symbols": ["Al", "N", "Al", "N"], "positions_A": [[0.0, 1.837, 1.189], [-0.0, 1.837, 3.092], [1.591, 0.919, 3.635], [1.591, 0.919, 0.646]]}}, "superlattice_before_relaxing": {"cell_A": [[3.182, 0.0, 0.0], [-1.591, 2.756, 0.0], [0.0, 0.0, 30.22]], "symbols": ["Ga", "N", "Ga", "N", "Ga", "N", "Ga", "N", "Ga", "N", "Ga", "N", "Al", "N", "Al", "N", "Al", "N", "Al", "N", "Al", "N", "Al", "N"], "positions_A": [[0.0, 1.837, 1.291], [-0.0, 1.837, 3.243], [1.591, 0.919, 3.881], [1.591, 0.919, 0.652], [0.0, 1.837, 6.471], [-0.0, 1.837, 8.423], [1.591, 0.919, 9.062], [1.591, 0.919, 5.833], [0.0, 1.837, 11.652], [-0.0, 1.837, 13.604], [1.591, 0.919, 14.243], [1.591, 0.919, 11.014], [0.0, 1.837, 16.732], [0.0, 1.837, 18.634], [1.591, 0.919, 19.178], [1.591, 0.919, 16.188], [0.0, 1.837, 21.624], [0.0, 1.837, 23.527], [1.591, 0.919, 24.07], [1.591, 0.919, 21.081], [0.0, 1.837, 26.516], [0.0, 1.837, 28.419], [1.591, 0.919, 28.963], [1.591, 0.919, 25.973]]}, "superlattice_after_relaxing": {"cell_A": [[3.182, 0.0, 0.0], [-1.591, 2.756, 0.0], [0.0, 0.0, 30.22]], "symbols": ["Ga", "N", "Ga", "N", "Ga", "N", "Ga", "N", "Ga", "N", "Ga", "N", "Al", "N", "Al", "N", "Al", "N", "Al", "N", "Al", "N", "Al", "N"], "positions_A": [[0.0, 1.837, 1.287], [0.0, 1.837, 3.249], [1.591, 0.919, 3.872], [1.591, 0.919, 0.654], [0.0, 1.837, 6.461], [0.0, 1.837, 8.424], [1.591, 0.919, 9.049], [1.591, 0.919, 5.836], [0.0, 1.837, 11.635], [-0.0, 1.837, 13.597], [1.591, 0.919, 14.222], [1.591, 0.919, 11.012], [-0.0, 1.837, 16.737], [-0.0, 1.837, 18.628], [1.591, 0.918, 19.186], [1.591, 0.919, 16.19], [-0.0, 1.837, 21.635], [-0.0, 1.837, 23.525], [1.591, 0.918, 24.084], [1.591, 0.918, 21.076], [-0.0, 1.837, 26.534], [0.0, 1.837, 28.425], [1.591, 0.918, 28.982], [1.591, 0.918, 25.975]]}, "run_times": ["r²SCAN+rVV10 relaxation of a strained layer in VASP, 2 runs (4 atoms): 84 to 103 s each on 16 vCPUs (AMD EPYC, Intel Xeon).", "r²SCAN and HSE06 levels of a strained layer in VASP, 2 runs (4 atoms): 64 to 319 s each on 16 vCPUs (AMD EPYC, Intel Xeon).", "r²SCAN levels of a strained layer, without and with spin–orbit coupling, in VASP, 2 runs (4 atoms): 24 to 88 s each on 16 vCPUs (AMD EPYC, Intel Xeon).", "r²SCAN relaxation of the superlattice in VASP (24 atoms): 314 s on 16 vCPUs (Intel Xeon)."]}